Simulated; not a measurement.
{"step": "ScCl* → Sc* + Cl*", "face": "Al₃Sc(111)", "about": "Part of a network of reactions for the thermal atomic layer deposition of Al3Sc on itself. The slab was cut from the crystal at rev-vdW-DF2's lattice (a = 4.094 Å), and is 7.3 Å thick, with its lowest 50% of atoms held and Al and Sc outermost. In rev-vdW-DF2 it had the lowest surface energy of 9 endings of 5 low-index faces that aren't polar, each in its smallest cell, at chemical potentials midway between those of the film's equilibria with its two neighbouring solids. In rev-vdW-DF2's tests of this slab with Cl, CO and an adatom, a finer k-mesh than the energies' moved an energy of adsorption by up to 0.03 eV (2.3%), a wider cell (where the site was the same) by 0.04 eV (2.8%), and more held layers by 0.11 eV (7.6%), where the percentages are of those energies' mean size.", "method": "Plane-wave PAW DFT in our DFT code. rev-vdW-DF2 made the structures and vibrations, from starts that learned potentials proposed, and r²SCAN+rVV10, optB88-vdW and RPBE are single points on those structures. optB88-vdW is close kin to rev-vdW-DF2, so their agreement shows little, and RPBE has no dispersion, so it binds large fragments too weakly. A star marks what is adsorbed. Each fragment is alone in its cell on a clean face, where a film that grows is crowded and rough. Energies are electronic, with no zero-point energy unless they say so. The slab is Al48Sc16, with its lowest 32 atoms held, in a cell of 1.16 nm² by 22.5 Å, with a dipole correction. Its k-mesh is 2×2 shifted for structures and 3×3 shifted for energies, which are extrapolated from a Gaussian smearing of 0.2 eV. Each energy had a search for lower electronic states. rev-vdW-DF2's also tested for a magnet, and the other methods have spin only where it found one. Wavenumbers are with the slab held still, so by the reduced mass the stretch of a bond to one of its atoms is too low, by up to about half where that atom is much the lighter. Reactants and products are each at their lowest found, and apart, from runs that aren't among those timed here. Atoms count as bonded within 1.22 times the sum of their covalent radii plus 0.1 Å, and hollows of different stacking aren't told apart.", "search": "The learned potential PET-MAD began 18 scans and 40 guesses with the bonds half made, and refined the lowest, which it also tried at 24 other places. Another learned potential climbed from 32 copies of the lowest tops. DFT tried 4 of the lowest paths, and a lower one may exist. Moves between sites and conformers are taken to be faster than the step. One calculator jumped between all these structures, which is the likely cause of any warning on its trajectory's energy.", "known_errors": ["Against 15 barriers of small molecules on Ru, Rh, Ir and NiAl, derived from measurements (three are those of functionals that match molecular beams, one of them RPBE), the mean absolute error was 0.41 eV (46% of the mean size) in rev-vdW-DF2, 0.50 (55%) in r²SCAN+rVV10, 0.35 (39%) in optB88-vdW and 0.16 (18%) in RPBE. On average rev-vdW-DF2 put the 7 from the gas 0.56 eV (77%) too low, the 5 splittings on the surface 0.29 eV (31%) too low and the 3 recombinations 0.28 eV (22%) too high. In rev-vdW-DF2, 29 differences between them of over 0.2 eV (0.87 on average) were 58% off, and 86% had the right sign. So rev-vdW-DF2 missed our pass mark (0.2 eV and 25%, with differences under 50% off and 85% right in sign). RPBE met it. Trends between faces are barely tested. No measured case had a halogen, a precursor or a large ligand, or was on Mo or a silicide.", "In all 26 whole reactions that were checked against tabulated enthalpies (of metal halides, carbonyls and RuO₄), all four methods put the way from the gaseous precursor to the film too far uphill, by a mean 1.6 to 1.9 eV a molecule (47% to 57% of the mean size). Their spread doesn't show this error, and how it's shared among the steps is unknown.", "A random 162 steps were searched again on PET-MAD alone, about three times as hard and from another seed. In rev-vdW-DF2 its top was over 0.1 eV lower (about 14% of a typical barrier) in 24, and that much higher in 11. Only 10 of the lower ones were converged saddles that lead to the products, and those were at most 0.5 eV lower.", "As a test of the program alone, VASP made r²SCAN+rVV10 single points on the same structures for 1099 steps of smaller fragments without spin. Its barriers differed from our DFT code's by a mean 0.004 eV (0.6% of their mean size), and by at most 0.03."], "outcome": "The top is a saddle that was converged on DFT's forces, with a negative curvature along its mode. DFT relaxations from its two sides gave the structures before and after it. Those could stop at 0.05 eV/Å, so either may be a shelf and no true minimum.", "top_above_the_reactants_eV": {"rev-vdW-DF2": 0.98, "r²SCAN+rVV10": 1.1, "optB88-vdW": 1.01, "RPBE": 1.06, "range": "0.12 eV, 12% of their mean size (0.12 eV without RPBE)"}, "reaction_energy_eV": {"rev-vdW-DF2": 0.99, "r²SCAN+rVV10": 1.09, "optB88-vdW": 1.01, "RPBE": 1.07, "range": "0.10 eV, 10% of their mean size (0.10 eV without RPBE)", "signs": "agree"}, "rates": {"about": "By transition-state theory, at kT/h over the highest in free energy of the top and the two sides, with no tunnelling, diffusion or count of equivalent paths. Where two fragments meet, a constant is per site, and is to be multiplied by both coverages. The adsorbate's atoms vibrate harmonically on a rigid slab, with imaginary modes and those under 50 cm⁻¹ raised to that, which understates the entropy of what is loosely bound.", "°C": [200, 300, 400], "forward": {"rev-vdW-DF2_zero_point_change_to_the_top_eV": -0.01, "rev-vdW-DF2_prefactor_over_the_top_at_300_°C_per_s": "3.1e+12", "log10_rate_constant_per_s": {"rev-vdW-DF2": [2.1, 3.9, 5.2], "r²SCAN+rVV10": [0.9, 2.9, 4.3], "optB88-vdW": [1.8, 3.7, 5.0], "RPBE": [1.3, 3.3, 4.7], "range": [1.2, 1.0, 0.9], "range_without_RPBE": [1.2, 1.0, 0.9]}}, "backward": {"rev-vdW-DF2_zero_point_change_to_the_top_eV": -0.01, "rev-vdW-DF2_prefactor_over_the_top_at_300_°C_per_s": "2.3e+12", "log10_rate_constant_per_s": {"rev-vdW-DF2": [12.4, 12.4, 12.4], "r²SCAN+rVV10": [12.2, 12.3, 12.3], "optB88-vdW": [12.5, 12.4, 12.4], "RPBE": [12.5, 12.5, 12.5], "range": [0.3, 0.2, 0.2], "range_without_RPBE": [0.3, 0.1, 0.1]}}}, "in_rev-vdW-DF2": {"apart": {"ScCl*": "Sc to 3 Al and 1 Sc; Cl to 1 Sc", "Sc*": "Sc to 3 Al", "Cl*": "Cl to 1 Al and 1 Sc"}, "along_the_path": {"before": {"eV_against_the_top_on_the_structures_mesh": -1.01, "parting_Sc1–Cl2_Å": 2.4, "bonded": "Sc to 3 Al and 1 Sc; Cl to 1 Sc"}, "top": {"eV_against_the_top_on_the_structures_mesh": 0.0, "parting_Sc1–Cl2_Å": 4.44, "bonded": "Sc to 3 Al; Cl to 2 Al and 1 Sc"}, "after": {"eV_against_the_top_on_the_structures_mesh": -0.01, "parting_Sc1–Cl2_Å": 4.65, "bonded": "Sc to 3 Al; Cl to 1 Al and 1 Sc"}}, "at_the_top": {"bonds_to_the_slab_Å": {"Sc1–Al(s)": [2.71, 2.74, 2.74], "Cl2–Sc(s)": [2.52], "Cl2–Al(s)": [2.7, 2.77]}, "bader_charge_e": 0.07, "bader_charges_e": {"Sc1": 0.89, "Cl2": -0.81}, "work_function_eV": {"clean": 4.43, "with_it": 3.72}, "d_band_centre_of_the_bonded_atoms_when_clean_eV": 1.95, "largest_move_of_a_slab_atom_Å": 0.22, "wavenumbers_cm-1": "11 76 115 122 211 214", "structure_Å": "Sc1 0.00 0.00 1.87; Cl2 -4.33 -0.96 1.92; Al(s) -0.07 -1.89 -0.11; Al(s) -1.60 0.87 -0.18; Al(s) 1.57 0.89 -0.15; Sc(s) -2.94 -1.69 -0.05; Al(s) -5.95 -1.79 -0.07; Al(s) -4.41 0.92 -0.11"}}, "doubts": ["Some of these results are doubtful; see the notes after them."], "notes_on_the_results": {"doubts": ["On a rigid slab the saddle has no imaginary mode, so its lowest one is left out of the rates."]}, "run_times": ["a search for a fragment's poses with the learned potential PET-MAD (66 atoms): 117 s on 16 vCPUs (AMD EPYC).", "a search for a step's saddles with the learned potential PET-MAD (66 atoms): 393 s on 16 vCPUs (AMD EPYC).", "rev-vdW-DF2 search for a saddle and its ends in our DFT code, with the learned potential PET-MAD choosing the steps, 2 runs (66 atoms): 243 to 555 s each on 16 vCPUs (AMD EPYC).", "rev-vdW-DF2 relaxation of a slab in our DFT code (64 atoms): 17 s on 16 vCPUs (AMD EPYC).", "rev-vdW-DF2 single point on a slab in our DFT code, with a search for lower electronic states, 3 runs (64 to 66 atoms): 12 to 200 s each on 16 vCPUs (AMD EPYC).", "r²SCAN+rVV10 single point on a slab in our DFT code, with a search for lower electronic states, 2 runs (64 to 66 atoms): 69 to 79 s each on 16 vCPUs (AMD EPYC).", "optB88-vdW single point on a slab in our DFT code, with a search for lower electronic states, 2 runs (64 to 66 atoms): 29 to 42 s each on 16 vCPUs (AMD EPYC).", "RPBE single point on a slab in our DFT code, with a search for lower electronic states, 2 runs (64 to 66 atoms): 25 to 31 s each on 16 vCPUs (AMD EPYC).", "searches for saddles and their ends with a learned potential, and not DFT (66 atoms): 17 s on one shared H100.", "rev-vdW-DF2 force constants of an adsorbate by finite differences in our DFT code (66 atoms): 121 s on 16 vCPUs (AMD EPYC)."]}